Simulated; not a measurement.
{"formula": "Sc3NiPd2", "space_group": "P4/mmm", "property": "plasma frequency and Fermi velocity", "method": {"name": "r²SCAN", "program": "The DFT code and BoltzTraP2 26.3.1", "known_error": "In our tests on 28 metals, its plasma frequencies missed the measured ones by 13% in the median and were mostly too high, most of all in the magnets Fe and FeSn, at 1.7 and 2.6 times the measured."}, "notes": ["BoltzTraP2 interpolated the bands from 480 irreducible k-points. The sums over the Fermi surface are at 300 K, without spin–orbit coupling. The plasma frequency is Drude's, unscreened. All electrons are taken to have one mean free path λ, which isn't calculated. Correlations that make electrons heavier are left out."], "values": {"plasma_frequency_eV": 5.98, "rms_fermi_velocity_1e5_m_per_s": 6.14, "resistivity_times_mean_free_path_1e-16_ohm_m2": 8.8, "lowest_plasma_frequency_eV": 5.92, "highest_plasma_frequency_eV": 6.11, "resistivity_times_mean_free_path_along_best_axis_1e-16_ohm_m2": 8.78, "resistivity_times_mean_free_path_along_worst_axis_1e-16_ohm_m2": 8.82}, "structure": {"cell": {"a": 3.235, "c": 9.816}, "sites": [["Sc", "1a", 0, 0, 0], ["Sc", "2g", 0, 0, 0.3438], ["Ni", "1d", 0.5, 0.5, 0.5], ["Pd", "2h", 0.5, 0.5, 0.1701]], "relaxed_in": "r²SCAN", "starting_structure": "a calculated one from the Alexandria database"}, "ground_state": {"method": "r²SCAN", "program": "dft", "energy_above_hull_meV_per_atom": 4, "magnetic_order": "none"}, "notes_on_the_results": {"notes": ["The plasma frequency is 5.92 eV in the ab plane and 6.11 along c, with a root mean square of 5.98. On their own k-mesh, these sums have 0.62 states per eV and atom at the Fermi level.", "The resistivity times λ is 8.78 × 10⁻¹⁶ Ω m² in the ab plane and 8.82 along c, with a harmonic mean of 8.80."]}, "run_times": {"this_property": ["r²SCAN single point with band energies, 4 runs (6 atoms, 432 k-points): from 15 s (bands at 84 k-points) to 25 s (bands at 320 k-points) on 4 vCPUs (AMD EPYC), summing to 80 s.", "r²SCAN single point with band energies (6 atoms, 432 k-points, bands at 480 k-points): 8 s on 16 vCPUs (AMD EPYC).", "BoltzTraP2, band interpolation and Boltzmann transport, 3 runs (6 atoms, 6 bands): from 9 s (480 irreducible k-points) to 11 s (192 irreducible k-points) on 4 vCPUs (AMD EPYC), summing to 31 s.", "Together these used 9.5 vCPU-minutes."]}}